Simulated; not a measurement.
{"formula": "CdHfO3", "space_group": "Pnma", "property": "band gap", "method": {"name": "HSE06, without phonons or spin–orbit coupling, but for the values that name the coupling", "program": "dft", "known_error": "In our tests on crystals other than halides to which it gave 4 to 6 eV, HSE06 missed 14 measured band gaps by 0.4 eV on average, nearly always too narrow, and 28 edges of absorption by as much, either way."}, "notes": ["The change that spin–orbit coupling makes to the gap is from HSE06 made self-consistent with it."], "structure": {"cell": {"a": 5.666, "b": 7.978, "c": 5.504}, "sites": [["Cd", "4c", 0.045, 0.25, 0.4901], ["Hf", "4a", 0, 0, 0], ["O", "4c", 0.4516, 0.25, 0.6097], ["O", "8d", 0.1934, 0.5585, 0.6897]], "relaxed_in": "r²SCAN", "starting_structure": "a calculated one from the Materials Project"}, "values": {"band_gap_eV": 4.06, "gap_type": "direct", "valence_top_at": "Γ", "conduction_bottom_at": "Γ", "least_direct_gap_eV": 4.06, "band_gap_with_spin_orbit_eV": 4.04, "least_direct_gap_with_spin_orbit_eV": 4.04}, "ground_state": {"method": "r²SCAN", "program": "dft", "energy_above_hull_meV_per_atom": 18, "band_gap_eV": 3.1, "band_gap_with_spin_orbit_eV": 3.09, "magnetic_order": "none"}, "run_times": {"this_property": ["HSE06 single point with band energies (20 atoms, 24 k-points, bands at 5 k-points): 93 s on 16 vCPUs (AMD EPYC).", "HSE06 single point (20 atoms, 3×3×3 k-mesh): 12 s on 16 vCPUs (AMD EPYC).", "HSE06+SOC single point (20 atoms, 3×3×3 k-mesh): 1.9 min on 16 vCPUs (AMD EPYC).", "Together these used 58 vCPU-minutes."]}}